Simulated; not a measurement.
{"formula": "Ba6Ag5In", "space_group": "Immm", "property": "plasma frequency and Fermi velocity", "method": {"name": "r²SCAN", "program": "The DFT code and BoltzTraP2 26.3.1", "known_error": "In our tests on 28 metals, its plasma frequencies missed the measured ones by 13% in the median and were mostly too high, most of all in the magnets Fe and FeSn, at 1.7 and 2.6 times the measured."}, "notes": ["BoltzTraP2 interpolated the bands from 1634 irreducible k-points. The sums over the Fermi surface are at 300 K, without spin–orbit coupling. The plasma frequency is Drude's, unscreened. All electrons are taken to have one mean free path λ, which isn't calculated. Correlations that make electrons heavier are left out."], "values": {"plasma_frequency_eV": 2.89, "rms_fermi_velocity_1e5_m_per_s": 3.64, "resistivity_times_mean_free_path_1e-16_ohm_m2": 23.3, "lowest_plasma_frequency_eV": 2.65, "highest_plasma_frequency_eV": 3.23, "resistivity_times_mean_free_path_along_best_axis_1e-16_ohm_m2": 19.3, "resistivity_times_mean_free_path_along_worst_axis_1e-16_ohm_m2": 27.6}, "structure": {"cell": {"a": 5.794, "b": 8.29, "c": 17.437}, "sites": [["Ba", "4g", 0, 0.2436, 0], ["Ba", "8l", 0, 0.2509, 0.332], ["Ag", "2b", 0, 0.5, 0.5], ["Ag", "4i", 0, 0, 0.1672], ["Ag", "4j", 0.5, 0, 0.34], ["In", "2c", 0.5, 0.5, 0]], "relaxed_in": "r²SCAN", "starting_structure": "a calculated one from the Alexandria database"}, "ground_state": {"method": "r²SCAN", "program": "dft", "energy_above_hull_meV_per_atom": 43, "magnetic_order": "none"}, "notes_on_the_results": {"notes": ["The plasma frequency is 3.23 eV along a, 2.77 along b and 2.65 along c, with a root mean square of 2.89. On their own k-mesh, these sums have 0.84 states per eV and atom at the Fermi level.", "The resistivity times λ is 19.3 × 10⁻¹⁶ Ω m² along a, 24.5 along b and 27.6 along c, with a harmonic mean of 23.3."]}, "run_times": {"this_property": ["r²SCAN single point with band energies, 10 runs (12 atoms, 120 k-points): from 13 s (bands at 40 k-points) to 73 s (bands at 578 k-points) on 16 vCPUs, summing to 6.6 min.", "BoltzTraP2, band interpolation and Boltzmann transport, 5 runs (12 atoms): from 3 s (7 bands, 40 irreducible k-points) to 20 s (8 bands, 1,634 irreducible k-points) on 4 vCPUs (AMD EPYC), summing to 36 s.", "Together these used 1.8 vCPU-hours."]}}